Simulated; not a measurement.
{"formula": "Rb2CeNb2O7", "space_group": "Cmcm", "property": "plasma frequency and Fermi velocity", "method": {"name": "r²SCAN+U (U = 1 eV on Ce)", "program": "The DFT code and BoltzTraP2 26.3.1", "known_error": "In our tests on 28 metals, its plasma frequencies missed the measured ones by 13% in the median and were mostly too high, most of all in the magnets Fe and FeSn, at 1.7 and 2.6 times the measured."}, "notes": ["BoltzTraP2 interpolated the bands from 419 irreducible k-points. The sums over the Fermi surface are at 300 K, without spin–orbit coupling. The plasma frequency is Drude's, unscreened. All electrons are taken to have one mean free path λ, which isn't calculated. Correlations that make electrons heavier are left out.", "These figures depend on the U, and this method can leave a real Mott insulator metallic.", "These are the figures of the magnetic order that is given, and can change much with that order.", "Where Ce's 4f states lie at the Fermi level, their correlation can make the real velocity and plasma frequency far lower.", "The remaining notes are on the crystal's structure and ground state.", "r²SCAN+U can choose the wrong magnetic order, or give one to a crystal that really has none."], "caution": "Some of these results are doubtful; see the notes after them.", "values": {"plasma_frequency_eV": 2.22, "rms_fermi_velocity_1e5_m_per_s": 4.92, "resistivity_times_mean_free_path_1e-16_ohm_m2": 49.2, "lowest_plasma_frequency_eV": 0.03, "highest_plasma_frequency_eV": 2.76, "resistivity_times_mean_free_path_along_best_axis_1e-16_ohm_m2": 32.0, "resistivity_times_mean_free_path_along_worst_axis_1e-16_ohm_m2": null}, "structure": {"cell": {"a": 22.418, "b": 5.701, "c": 5.672}, "sites": [["Rb", "8g", 0.1921, 0.2331, 0.25], ["Ce", "4c", 0, 0.2395, 0.25], ["Nb", "8g", 0.093, 0.7485, 0.25], ["O", "4c", 0, 0.8053, 0.25], ["O", "8e", 0.088, 0, 0], ["O", "8e", 0.4281, 0, 0], ["O", "8g", 0.175, 0.7219, 0.25]], "relaxed_in": "r²SCAN+U (U = 1 eV on Ce)", "starting_structure": "a guess, made by putting other elements into another crystal's structure, and relaxing or resizing it with learned potentials"}, "ground_state": {"method": "r²SCAN+U", "program": "dft", "energy_above_hull_meV_per_atom": 0, "magnetic_order": "antiferromagnetic", "kind_of_order_is_decided_in_this_method": false}, "notes_on_the_results": {"notes": ["The plasma frequency is 2.76 eV along c, 2.68 along b and 0.03 along a, with a root mean square of 2.22. On their own k-mesh, these sums have 0.12 states per eV and atom at the Fermi level.", "The resistivity times λ is 32.0 × 10⁻¹⁶ Ω m² along c, 33.7 along b and over 100000 along a, with a harmonic mean of 49.2. A product of over 999 isn't given as a value, since it is only rough, and the k-mesh's noise can make it far too low.", "A plasma frequency under 0.2 eV may be mostly the k-mesh's noise.", "The remaining notes are on the crystal's structure and ground state.", "The magnetic order is undecided, since the lowest states are too close to rank with confidence.", "The ground state's Fermi level lies about 1.2 eV above a gap of about 0.3 eV, with 2 electrons between them for every 24 atoms.", "The crystal comes out as a metal with its U, which suits insulators: a U favours moments, and an order of charges or orbitals that would open a gap can be missed."]}, "run_times": {"this_property": ["r²SCAN+U single point with band energies, 5 runs (24 atoms, 280 k-points, spin-polarised): from 3.2 min (bands at 66 k-points) to 21 min (bands at 320 k-points) on 16 vCPUs, summing to 52 min.", "BoltzTraP2, band interpolation and Boltzmann transport, 3 runs (24 atoms, 10 bands): from 3 s (66 irreducible k-points) to 6 s (419 irreducible k-points) on 4 vCPUs, summing to 14 s.", "Together these used 14 vCPU-hours."]}}